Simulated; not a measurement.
{"formula": "Mn6Ni16Si7", "space_group": "Fm-3m", "property": "relaxed structure and formation energy", "method": {"name": "r²SCAN", "program": "dft", "known_error": "On magnetic metals in our tests, it missed measured formation enthalpies by 0.08 eV per atom and volumes by 2% on average. Its competing phases and elements may have used one too. Put on one zero, their energies agreed within 0.13 meV per atom in nine of ten, but about one magnetic run in fifty ended in another state."}, "notes": ["A learned potential took the relaxation's first steps, and DFT finished it. No distortion of lower symmetry was looked for, except any that an order of spins or orbitals brings, so the crystal may be unstable against one.", "The hull is built from a list of measured and predicted phases of these elements, in the same method. Most of those were relaxed by a learned potential and then loosely by DFT, which in a few left the potential's cell as it was.", "In our tests the cohesive energies of 22 transition metals missed by 0.4 eV per atom on average, and a compound carries its elements' errors in proportion.", "The states at the Fermi level are averaged over about 0.1 eV.", "A label such as Ni1 counts that element's sites, in the structure's order.", "The formation energy is relative to antiferromagnetic δ-Mn (lower in r²SCAN than its usual form), ferromagnetic fcc Ni and diamond Si.", "Our list of phases has no other structure of this formula, so none was compared.", "r²SCAN can give a metal moments that are too large, or that the real one lacks, and can choose the wrong order."], "caution": "Some of these results are doubtful; see the notes after them.", "structure": {"cell": {"a": 11.044}, "sites": [["Mn", "24e", 0.3007, 0, 0], ["Ni", "32f", 0.1179, 0.1179, 0.1179], ["Ni", "32f", 0.3337, 0.3337, 0.3337], ["Si", "4a", 0, 0, 0], ["Si", "24d", 0, 0.25, 0.25]], "relaxed_in": "r²SCAN", "before_relaxation": {"source": "a measured one from the Crystallography Open Database", "space_group": "Fm-3m", "cell": {"a": 11.154}, "sites": [["Mn", "24e", 0.318, 0, 0], ["Ni", "32f", 0.123, 0.123, 0.123], ["Ni", "32f", 0.332, 0.332, 0.332], ["Si", "4a", 0, 0, 0], ["Si", "24d", 0, 0.25, 0.25]]}}, "values": {"formation_energy_eV_per_atom": -0.519, "energy_above_hull_meV_per_atom": 0, "cohesive_energy_eV_per_atom": 4.88, "band_gap_eV": 0.0, "states_at_fermi_level_per_eV_per_atom": 0.56, "unenhanced_sommerfeld_coefficient_mJ_per_K2_per_mol_of_atoms": 1.33, "density_g_per_cm3": 7.22, "volume_Å3_per_atom": 11.61, "magnetic_order": "antiferromagnetic", "kind_of_order_is_decided_in_this_method": true, "net_moment_μB_per_formula_unit": 0.0, "dimensions_of_bonding": 3, "is_polar": false, "nearest_neighbours_Å": {"Ni–Si": 2.25, "Mn–Ni": 2.62}, "neighbours": {"Mn": "8 Ni (4 at 2.62 and 4 at 2.73 Å), 4 Si at 2.82 Å and 4 Mn at 3.11 Å", "Ni1": "4 Si (1 at 2.26 and 3 at 2.44 Å), 6 Ni (3 at 2.50 and 3 at 2.60 Å) and 3 Mn at 2.73 Å", "Ni2": "3 Si at 2.25 Å, 6 Ni (3 at 2.50 and 3 at 2.62 Å) and 3 Mn at 2.62 Å [icosahedron]", "Si1": "8 Ni at 2.26 Å [cube]", "Si2": "8 Ni (4 at 2.25 and 4 at 2.44 Å) and 4 Mn at 2.82 Å [icosahedron]"}, "shortest_distances_of_other_pairs_Å": {"Si–Si": 3.9}, "lowest_mixture_of_other_formulas": [{"formula": "Mn2Ni3Si", "space_group": "P6_3/mmc", "share_of_atoms": 0.552, "formation_energy_eV_per_atom": -0.438, "structure_is_from": "Alexandria"}, {"formula": "Ni2Si", "space_group": "Pnma", "share_of_atoms": 0.379, "formation_energy_eV_per_atom": -0.529, "structure_is_from": "the Materials Project"}, {"formula": "MnNiSi", "space_group": "Pnma", "share_of_atoms": 0.069, "formation_energy_eV_per_atom": -0.529, "structure_is_from": "the Materials Project"}], "energy_above_that_mixture_meV_per_atom": -41}, "measured": ["Measured at an unlisted temperature: a = 11.154 Å (Russian Journal of Inorganic Chemistry 9, 1028, 1964; COD 4031670). The relaxed volume is 2.9% smaller. In the measured cell, the relaxed fractional coordinates put every atom within 0.20 Å of its measured place. One Mn atom's 4 nearest Mn in the measured crystal lie at a mean of 2.87 Å, and in the relaxed one the same atoms lie at a mean of 3.11 Å. One Ni atom's 3 nearest Mn in the measured crystal lie at a mean of 2.91 Å, and in the relaxed one the same atoms lie at a mean of 2.73 Å. Either the calculation or the measurement may be at fault, since published coordinates are often much less sure than the cell.", "The measured magnetic order of its Mn atoms is antiferromagnetic, with k = (0, 0, 1), at 4 K, by neutron diffraction, on a powder (Ahmed et al., arXiv:1808.05741, 2018).", "The measured Néel temperature of its Mn atoms is 197 K, by magnetic susceptibility, on a single crystal (Ahmed et al., arXiv:1808.05741, 2018).", "A real order can be non-collinear, or repeat over a longer distance than any of the few arrangements that are calculated.", "Measured: volume 11.96 Å³/atom (diffraction)."], "notes_on_the_results": {"notes": ["The relaxed crystal is itself among the listed phases, one from the Materials Project, and the Materials Project or the COD lists a sample in its space group.", "In its magnetic order, a distortion shifts atoms by up to 0.05 Å, which is averaged out in the structure that is given."]}, "run_times": {"relaxation_and_ground_state": ["r²SCAN single point, 5 runs (29 atoms, spin-polarised): from 20 s to 79 s (both of those: 5×5×5 k-mesh, light settings) on 4 vCPUs, summing to 4.0 min.", "r²SCAN single point, 9 runs (spin-polarised): from 9 s (29 atoms, 128 k-points, light settings) to 97 s (58 atoms, 150 k-points) on 16 vCPUs, summing to 7.5 min.", "r²SCAN single point, 2 runs (58 atoms, 64 k-points, spin-polarised, light settings): 3 to 4 s each on one H100 GPU.", "r²SCAN relaxation (29 atoms, 5×5×5 k-mesh, spin-polarised, 7 steps): 20 s on 16 vCPUs (AMD EPYC).", "r²SCAN relaxation (58 atoms, 64 k-points, spin-polarised, 6 steps): 6 s on one H100 GPU.", "r²SCAN single point with band energies (58 atoms, 150 k-points, bands at 42 k-points, spin-polarised): 2.1 min on 16 vCPUs (AMD EPYC).", "Together these used 2.9 vCPU-hours and 13 s of an H100."]}}